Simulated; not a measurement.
{"formula": "CuFeO2", "space_group": "R-3m", "property": "the optical frequencies, with the atoms that move in each", "method": {"name": "lattice dynamics at Γ, starting from the crystal as relaxed in optB86b-vdW", "program": "VASP 6.6.1", "run_in": "optB86b-vdW", "as_run": ["VASP calculated the vibrations at Γ from displacements in optB86b-vdW, for the relaxed crystal, in its magnetic order."], "in_general": "The harmonic frequencies at the zone centre of the primitive cell are calculated in the ground state's own method and magnetic order, for a metal or an insulator. They leave out the longitudinal shift, anharmonicity and the rest of the zone, so they can't show that a crystal is stable. Against 15 or more crystals' measurements, r²SCAN's and HSE06's highest frequency was typically 2 or 3% off, more if soft. Our DFT code gives the force constants, or VASP the forces on displaced atoms, from which our own scripts take them. The scripts impose the crystal's symmetry and the acoustic sum rule, and find the modes.", "caveats": ["The ground state's runs didn't search the filling of the open d or f shell, so a state of lower energy, perhaps with a gap, may have been missed."]}, "notes": ["VASP calculated the vibrations at Γ from displacements in optB86b-vdW, for the relaxed crystal, in its magnetic order."], "structure": {"cell": {"a": 2.801, "c": 17.387}, "sites": [["Cu", "3a", 0, 0, 0], ["Fe", "3b", 0, 0, 0.5], ["O", "6c", 0, 0, 0.1072]], "relaxed_in": "optB86b-vdW", "starting_structure": "a measured one from the Crystallography Open Database"}, "values": {"lowest_optical_vibration_at_Γ_in_cm⁻¹": 134, "highest_vibration_at_Γ_without_the_longitudinal_shift_in_cm⁻¹": 672}, "notes_on_the_results": {"notes": ["Optical vibrations at Γ in cm⁻¹, each with the element that has the largest share of its kinetic energy: 134 (×2, 58% Cu), 363 (51% Cu), 435 (×2, 100% O), 571 (×2, 68% O), 630 (100% O), 672 (78% O).", "Each element's frequency in cm⁻¹, if one of its atoms moved in every primitive cell, all in step, with the other atoms held, as a root mean square over sites and directions: Cu 201, Fe 340 and O 513. That leaves out the forces between an atom and its own copies, the nearest 2.8 Å away, so an atom that moved alone could be far faster. The root mean square of all the frequencies at Γ, with the three acoustic ones as zero, is 413 cm⁻¹."]}, "run_times": {"this_calculation": ["VASP, optB86b-vdW forces in one displaced cell for Γ phonons, 4 runs (4 atoms, 5,776 k-points, spin-polarised): 20 to 23 min each on 16 vCPUs (AMD EPYC), summing to 86 min."]}}